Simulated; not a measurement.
{"formula": "Ba5As2O2", "space_group": "Ima2", "property": "orbital make-up of the electronic states", "method": {"name": "r²SCAN+rVV10, with Löwdin's projections of the states", "program": "our DFT code", "known_error": "In our tests on 61 crystals, our DFT code and VASP agreed within 0.05 eV on a centre and 1 point on a share nine times in ten, but another choice of orbitals often changes a share by 10 to 60% of itself, and typically moves a centre by 0.1 eV, or by 0.3 for an early metal's d and 0.7 for a metal's p."}, "notes": ["Our DFT code projects the states on free atoms' orbitals, made orthogonal by Löwdin's method, and our own script averages over energy, so counts and shares are approximate.", "A shell's centre is the mean energy of the middle 80% of its filled states, over all its element's atoms, and its marks are the means around their 10% and 90% points. Its count includes its share of the bonds, so a formally empty shell has one too.", "What a shell has below the lowest energy that is counted, as in the 2s bands of N, O and F, is left out, so its count can be short.", "Energies are from the valence-band top, and states are counted down to −12 eV, or −17 for Ba 5p and As 4s. A shell may have gaps between its marks, so its centre is a mean and needn't be a level. Weight in a distant band can pull a mark far out, and the centre too.", "The shares of the highest filled and the lowest empty state are means over any states that are degenerate with them. Those within 0.3 eV can differ, since a flatter band nearby can outweigh that state.", "The rest of the states lies in shells that aren't named, such as most elements' outer s, or in no orbital, as between the atoms. At the lowest empty state it is so large that the named shells are a poor description. Most metals' empty p shells aren't projected on, so their neighbours' counts and shares take in part of that weight.", "The empty d shell of Ba is projected on for the shares, and not for the counts.", "The d shell of Ba is wide enough to take in part of the neighbours' states, so its weight in the filled states can be too high.", "These states are calculated without spin–orbit coupling, which would split Ba 5p.", "The remaining notes are on the crystal's structure and ground state.", "The gap in r²SCAN+rVV10 is typically 20 to 30% too narrow, by our tests."], "values": {"filled_shells": {"Ba 5p": {"electrons_per_atom": 5.9, "centre_eV": -12.81, "lower_mark_eV": -13.4, "upper_mark_eV": -12.1}, "As 4s": {"electrons_per_atom": 1.8, "centre_eV": -8.7, "lower_mark_eV": -9.5, "upper_mark_eV": -8.6}, "As 4p": {"electrons_per_atom": 4.8, "centre_eV": -0.75, "lower_mark_eV": -1.3, "upper_mark_eV": -0.3}, "O 2p": {"electrons_per_atom": 5.3, "centre_eV": -2.51, "lower_mark_eV": -3.0, "upper_mark_eV": -1.8}}, "shares_within_0.3_eV_of_the_valence_band_top_percent": {"As 4p": 76, "Ba 5d": 16, "O 2p": 1, "the rest": 6}, "shares_within_0.3_eV_of_the_conduction_band_bottom_percent": {"Ba 5d": 51, "As 4p": 6, "As 4s": 4, "O 2p": 1, "the rest": 37}, "shares_of_the_highest_filled_state_percent": {"As 4p": 79, "Ba 5d": 14, "O 2p": 1, "the rest": 5}, "shares_of_the_lowest_empty_state_percent": {"Ba 5d": 37, "As 4s": 8, "As 4p": 2, "O 2p": 1, "the rest": 51}}, "structure": {"cell": {"a": 20.949, "b": 7.514, "c": 7.258}, "sites": [["Ba", "4b", 0.25, 0.1224, 0], ["Ba", "8c", 0.0109, 0.2456, 0.1398], ["Ba", "8c", 0.1413, 0.5526, 0.9161], ["As", "8c", 0.1092, 0.5158, 0.3832], ["O", "4a", 0, 0, 0.3949], ["O", "4b", 0.25, 0.0694, 0.3518]], "relaxed_in": "r²SCAN+rVV10", "starting_structure": "a calculated one from the Open Quantum Materials Database"}, "ground_state": {"method": "r²SCAN+rVV10", "program": "our DFT code", "energy_above_hull_meV_per_atom": 21, "magnetic_order": "none"}, "notes_on_the_results": {"notes": ["The highest energy at which Ba 5p holds most of the states is −11.91 eV, and the next band begins 2.85 eV above that."]}, "run_times": {"this_property": ["Our DFT code, r²SCAN+rVV10 single point with density of states, 2 runs (18 atoms, 4×4×4 k-mesh, 8×8×8 k-mesh for the density of states): 2.2 min each on 16 vCPUs (AMD EPYC).", "Of these, the runs added for the analysis of the shells (methods run: r²SCAN+rVV10) used 36 vCPU-minutes.", "Of these, the runs added for the analysis of the band edges (methods run: r²SCAN+rVV10) used 36 vCPU-minutes.", "A calculation may also rest on runs that weren't added for it."]}}